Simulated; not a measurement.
{"formula": "Bi2ZnO5", "space_group": "Pbca", "property": "a calculation that gave no result", "of": {"calculation": "a search for hops in a learned potential", "settings": {"ion": "Zn", "by": "interstitial"}}, "method": {"name": "a search for hops in a learned potential, for the crystal as relaxed in r²SCAN", "program": "UPET 0.3.1, and the DFT code"}, "notes": ["The remaining notes are on the crystal's structure and ground state.", "The gap of an oxide of Zn, Cd, In or tetravalent Sn in r²SCAN is often half the real one."], "caution": "The crystal's structure or ground state is in some doubt; see the notes after the results.", "structure": {"cell": {"a": 5.524, "b": 16.031, "c": 10.073}, "sites": [["Bi", "8c", 0.1117, 0.0631, 0.1172], ["Bi", "8c", 0.1135, 0.2503, 0.8639], ["Zn", "8c", 0.0532, 0.1007, 0.6411], ["O", "8c", 0.0267, 0.6767, 0.3091], ["O", "8c", 0.0901, 0.5098, 0.2249], ["O", "8c", 0.1772, 0.6366, 0.9938], ["O", "8c", 0.186, 0.6733, 0.7251], ["O", "8c", 0.184, 0.5524, 0.5163]], "relaxed_in": "r²SCAN", "starting_structure": "a calculated one from the Alexandria database"}, "ground_state": {"method": "r²SCAN", "program": "dft", "energy_above_hull_meV_per_atom": 33, "magnetic_order": "none"}, "notes_on_the_results": {"notes": ["No barrier is given for interstitial Zn, since the search in the learned potential failed to reach the saddle of a hop that may decide the barrier, and a second search, in PET-OMat, gave no sound path either. So DFT had no sound path to calculate. The search ran in the learned potential PET-MAD, in a supercell of 128 atoms that repeats every 11.0 Å, with the crystal's lattice held. The interstitial and its saddles were then relaxed again in a cell of 256 atoms (11.5 Å), whose energies are given. The potential has no notion of charge. The interstitial can rest in several forms. Form A is at (0.13, 0.02, 0.41), with 5 O at 1.93 to 2.19 Å and 2 Zn at 2.57 to 2.89 Å. Form B, which is 0.14 eV higher, is at (0.00, 0.00, 0.50), with 6 O at 2.03 to 2.20 Å, 2 Bi at 2.82 Å and 2 Zn at 2.55 Å. Form C, which is 0.24 eV higher, is at (0.11, 0.08, 0.39), with 4 O at 1.89 to 2.18 Å. Form D, which is 0.26 eV higher, is a pair of Zn atoms 2.77 Å apart that share one Zn site. Form E, which is 0.41 eV higher, is at (0.06, 0.40, 0.34), with 5 O at 1.99 to 2.09 Å, 3 Bi at 2.84 to 3.02 Å and 1 Zn at 2.48 Å. Form F is 0.70 eV higher. Energies are counted from the interstitial's lowest form. The interstitial's lowest hops are one from form A to form B, of 1.17 Å, with its saddle at 0.15 eV; one from form A to form C, of 1.04 Å, at 0.24 eV; one from form B to form D, in which 2 atoms move together, by 1.62 and 0.81 Å, at 0.34 eV; one from form D to form E, of 1.46 Å, at 0.54 eV; one from form A to form E, of 2.75 Å, at 0.79 eV. Of 160 candidate hops, 35 were followed to a saddle, and 25 of those proved to be several hops in a row. As the potential relaxes them, without DFT, the hops that it followed to a saddle cross the crystal in the ac plane at 0.79 eV, which is at best an upper limit. That figure doesn't count as a value. Halfway along, and roughly relaxed by the potential in the smaller cell, one hop whose saddle wasn't reached lies at 1.99 eV. The search broke down there, so that is no result. Its band had its highest image at 8.00 eV when given up, which is no result either. The search was then repeated with PET-OMat as the potential. As the potential relaxes them, without DFT, the hops that it followed to a saddle cross the crystal in the ac plane at 0.52 eV, which is at best an upper limit. That figure doesn't count as a value. Halfway along, and roughly relaxed by the potential in the smaller cell, one hop whose saddle wasn't reached lies at 0.45 eV. The search broke down there, so that is no result. Its band had its highest image at 10.58 eV when given up, which is no result either. Every barrier, place, length and energy here, but the perfect crystal's, comes from structures that the learned potential relaxed and DFT didn't. Fixed settings of the search for hops, unless a run says otherwise: BFGS relaxes the defect's forms to 0.015 eV/Å or for 150 steps, whichever comes first. Each hop is first relaxed halfway along, in up to 5 of the roomiest ways past the atoms in between. Only hops that may bear on a barrier, and a few more, get a band, by one of those ways. Another way gets one only if its middle lies below that band's top, so a lower way can be missed. A band starts with 5 to 9 images between its ends, and has springs of 1 eV/Å² and the improved tangent. FIRE moves it to 0.3 eV/Å or for 25 steps, and then, with its top image climbing and looser limits for the others, to 0.04 eV/Å or for 80 steps. A band that passes a resting place is split there. A top image that hasn't settled is then moved on its own, by BFGS. A hop is given up if its ends relax to other places, if over 0.12 eV/Å is left on its top image, or if an atom jumps over 2.2 Å between images. In a larger cell BFGS relaxes each form and saddle to 0.01 eV/Å or for 110 steps, with a saddle kept from moving along its unstable mode, or along its band if none is found. It counts as lost there if its fastest atom's distance to one of its 4 nearest neighbours changes by over 0.3 Å. Any band still running 120 minutes into the search is stopped, and so is any relaxation at 180 minutes. Fixed settings of the denser bands in PET-MAD: up to 12 hops that still have no saddle, and may decide the easiest path or the barrier that was asked for, get such bands from two starts, and keep the lower. Those have 7 to 35 images between their ends, whatever number the run has set, and springs of 5 eV/Å². FIRE moves them whole for up to 250 steps, and only then do their top images climb, by BFGS. They are given up 220 minutes into the search, and in this potential the search's other two limits on time are 180 minutes longer than usual. Within one search, any second potential only recalculates the energies, with no atom moved, and its figures aren't given here.", "The remaining notes are on the crystal's structure and ground state.", "The ground state's band edges weren't searched for again with spin–orbit coupling, so its gap with that may be too wide."]}, "run_times": {"this_calculation": ["The learned potential PET-MAD, relaxations and nudged elastic bands for an interstitial's hops, then single points of the smaller cell in PET-OMat (129 atoms, at least 35 paths, minima and saddles relaxed again with 257 atoms): 5.2 h on 16 vCPUs (AMD EPYC).", "The learned potential PET-OMat, relaxations and nudged elastic bands for an interstitial's hops, then single points of the smaller cell in PET-MAD (129 atoms, at least 57 paths, minima and saddles relaxed again with 257 atoms): 5.1 h on 16 vCPUs (Intel Xeon).", "Together these used 165 vCPU-hours."]}}